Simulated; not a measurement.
{"series": "The Li vacancy on Al3Li (L12)", "what_changes": "the face", "about": "These values are gathered from the members' own records, and the series may have further members that aren't given here. A pair of members is compared in the methods that have both. The methods disagree on it if two put it in opposite orders, each by more than any stated margin, and it's otherwise too close to tell if one is within that margin. Signs are counted likewise. A percentage is null where the mean size is within the margin. Agreement between methods doesn't show that they're right.", "quantities": [{"quantity": "its migration barrier in the easiest direction, in eV", "methods_and_checks": ["Plane-wave DFT, on the structures of each member's meta-GGA, which began from a learned potential's search. PBEsol and RPBE are single points. A migration barrier is the highest saddle of the lowest route found on which the defect advances without end, over the lowest form that has the same atoms, which needn't lie on that route. The faces are bare and relaxed, and are ideal cuts unless a note says otherwise. A plane's energy here is the mean of an ideal cut's two sides, so a single face of another plane can be lower. This method missed its lab check. The main method differed from 11 measured barriers of a metal's own adatom, on faces of Al, Cu, Ir, Rh and W, by 22% on average (9 too high), and gave no value for 1 more. Our limit for passing is 20%. Vacancies, formation energies and compounds' faces are unchecked."], "members": [{"member": "(100)", "note": "Its cell has 80 sites. In r²SCAN the Li vacancy on (100) rests at 0 K as Al vacancy and Al on Li's site, which is 0.45 eV lower, and its barrier counts from there. Its face's top atoms have shifted, to a form that DFT puts under the ideal cut. In r²SCAN the Al vacancy on (100) forms for under 0.15 eV, so in equilibrium this face wouldn't stay in this form.", "r²SCAN": 0.61, "PBEsol": 0.5, "RPBE": 0.51}, {"member": "(110)", "note": "Its cell has 84 sites. Its face's top atoms have shifted, to a form that DFT puts under the ideal cut. In r²SCAN the Al vacancy on (110) forms for under 0.15 eV, so in equilibrium this face wouldn't stay in this form. In r²SCAN the Li adatom on (110) forms for under 0.15 eV, so in equilibrium this face wouldn't stay in this form.", "r²SCAN": 0.32, "PBEsol": 0.35, "RPBE": 0.38}], "agreement": {"margin": 0.05, "all methods": {"on_each_member's_sign": {"agree": 2, "disagree": 0}, "on_each_pair's_order": {"agree": 1, "disagree": 0}}, "PBEsol against r²SCAN": {"on_each_member's_sign": {"agree": 2, "disagree": 0}, "on_each_pair's_order": {"agree": 1, "disagree": 0}, "mean_difference": -0.04, "mean_absolute_difference_as_percent_of_the_mean_size": 15.1, "mean_absolute_difference_in_changes_between_members_as_percent_of_their_mean_size": 48.3}, "RPBE against r²SCAN": {"on_each_member's_sign": {"agree": 2, "disagree": 0}, "on_each_pair's_order": {"agree": 1, "disagree": 0}, "mean_difference": -0.02, "mean_absolute_difference_as_percent_of_the_mean_size": 17.2, "mean_absolute_difference_in_changes_between_members_as_percent_of_their_mean_size": 55.2}}}, {"quantity": "its activation energy in the easiest direction, with its effective formation from the bulk at the exact composition, in eV", "methods_and_checks": ["Plane-wave DFT, on the structures of each member's meta-GGA, which began from a learned potential's search. PBEsol and RPBE are single points. A migration barrier is the highest saddle of the lowest route found on which the defect advances without end, over the lowest form that has the same atoms, which needn't lie on that route. The faces are bare and relaxed, and are ideal cuts unless a note says otherwise. A plane's energy here is the mean of an ideal cut's two sides, so a single face of another plane can be lower. This method missed its lab check. The main method differed from 11 measured barriers of a metal's own adatom, on faces of Al, Cu, Ir, Rh and W, by 22% on average (9 too high), and gave no value for 1 more. Our limit for passing is 20%. Vacancies, formation energies and compounds' faces are unchecked."], "members": [{"member": "(100)", "note": "Its cell has 80 sites. In r²SCAN the Li vacancy on (100) rests at 0 K as Al vacancy and Al on Li's site, which is 0.45 eV lower, and its barrier counts from there. Its face's top atoms have shifted, to a form that DFT puts under the ideal cut. In r²SCAN the Al vacancy on (100) forms for under 0.15 eV, so in equilibrium this face wouldn't stay in this form.", "r²SCAN": 0.89, "PBEsol": 0.78, "RPBE": 0.72}, {"member": "(110)", "note": "Its cell has 84 sites. Its face's top atoms have shifted, to a form that DFT puts under the ideal cut. In r²SCAN the Al vacancy on (110) forms for under 0.15 eV, so in equilibrium this face wouldn't stay in this form. In r²SCAN the Li adatom on (110) forms for under 0.15 eV, so in equilibrium this face wouldn't stay in this form.", "r²SCAN": 0.9, "PBEsol": 0.93, "RPBE": 0.84}], "agreement": {"margin": 0.05, "all methods": {"on_each_member's_sign": {"agree": 2, "disagree": 0}, "on_each_pair's_order": {"agree": 0, "disagree": 0, "too_close_to_tell": 1}}, "PBEsol against r²SCAN": {"on_each_member's_sign": {"agree": 2, "disagree": 0}, "on_each_pair's_order": {"agree": 0, "disagree": 0, "too_close_to_tell": 1}, "mean_difference": -0.04, "mean_absolute_difference_as_percent_of_the_mean_size": 7.8, "mean_absolute_difference_in_changes_between_members_as_percent_of_their_mean_size": null}, "RPBE against r²SCAN": {"on_each_member's_sign": {"agree": 2, "disagree": 0}, "on_each_pair's_order": {"agree": 0, "disagree": 0, "too_close_to_tell": 1}, "mean_difference": -0.115, "mean_absolute_difference_as_percent_of_the_mean_size": 12.8, "mean_absolute_difference_in_changes_between_members_as_percent_of_their_mean_size": null}}}]}